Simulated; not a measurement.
{"formula": "Mg3NiIn3Ge2", "space_group": "P-62m", "property": "electric field gradients and quadrupole couplings", "method": {"name": "r²SCAN", "program": "our DFT code", "known_error": "In our tests on 74 crystals, 83 quadrupole couplings of various elements lay typically 10% from the measured ones, and within 25% four times in five, though small ones can be far off."}, "notes": ["The gradients are for atoms at rest. Vzz is the tensor's principal value of largest size. A coupling is the size of eQVzz/h, for the isotope's tabulated quadrupole moment Q (Stone, IAEA, INDC(NDS)-0833, 2021).", "Spin–orbit coupling is left out, which can move the gradients at and beside In. In our tests it moved some heavy elements' by next to nothing, and Bi's in Bi₂Se₃ by over half.", "The gradient at Ni is less sure than the known error says. In our repeats of gradients over 0.3 × 10²¹ V/m² that passed our other checks, our DFT code's and VASP's sizes differed by over a quarter at 17 of 48 sites of Ni and 12 of 44 of Ir, against 4% of all others."], "caution": "Some of these results are doubtful; see the notes after them.", "values": {"sites": {"Mg": {"Vzz_1e21_V_per_m2": -0.6, "asymmetry": 0.24, "isotope": "25Mg", "quadrupole_coupling_size_MHz": 2.9, "highest_NQR_line_MHz": 0.861}, "Ni": {"Vzz_1e21_V_per_m2": 2.72, "asymmetry": 0.0, "isotope": "61Ni", "quadrupole_coupling_size_MHz": 10.6, "highest_NQR_line_MHz": 5.32}, "In": {"Vzz_1e21_V_per_m2": -6.23, "asymmetry": 0.79, "Vzz_axis": "along c", "isotope": "115In", "quadrupole_coupling_size_MHz": 116, "highest_NQR_line_MHz": 18.4}, "Ge": {"Vzz_1e21_V_per_m2": -3.99, "asymmetry": 0.0, "isotope": "73Ge", "quadrupole_coupling_size_MHz": 18.9, "highest_NQR_line_MHz": 3.15}}}, "structure": {"cell": {"a": 7.176, "c": 3.985}, "sites": [["Mg", "3f", 0.3878, 0, 0], ["Ni", "1a", 0, 0, 0], ["In", "3g", 0.7518, 0, 0.5], ["Ge", "2d", "1/3", "2/3", 0.5]], "relaxed_in": "r²SCAN", "starting_structure": "a guess, made by putting other elements into a known structure and scaling its cell"}, "ground_state": {"method": "r²SCAN", "program": "our DFT code", "energy_above_hull_meV_per_atom": 107, "magnetic_order": "none"}, "notes_on_the_results": {"notes": ["By Löwdin's projections, In's p orbital along the axis of Vzz holds 0.99 electrons, and the two across it 0.76 each on average. These counts move charge from anions to cations, so they compare only between sites with like neighbours, and to about 0.03 electron. In our tests such counts followed large changes of a gradient, but not always those of about 10%.", "At Mg, Ni and Ge, a coarser mesh of k-points may change the gradient by up to a quarter, or by 0.04 × 10²¹ V/m² where it is small."]}, "run_times": {"this_property": ["Our DFT code, r²SCAN single point with electric field gradients (9 atoms, 3,024 k-points): 30 s on 16 vCPUs (AMD EPYC).", "Our DFT code, r²SCAN single point with electric field gradients (9 atoms, 1,296 k-points): 47 s on 4 vCPUs (Intel Xeon).", "Our DFT code, r²SCAN single point (9 atoms, 637 k-points): 33 s on 4 vCPUs (Intel Xeon).", "Together these used 13 vCPU-minutes."]}}